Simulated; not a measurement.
{"formula": "C23H28NO3P", "space_group": "P1", "property": "orbital make-up of the electronic states", "method": {"name": "r²SCAN+rVV10, with Löwdin's projections of the states", "program": "our DFT code", "known_error": "In our tests on 61 crystals, our DFT code and VASP agreed within 0.05 eV on a centre and 1 point on a share nine times in ten, but another choice of orbitals often changes a share by 10 to 60% of itself, and typically moves a centre by 0.1 eV, or by 0.3 for an early metal's d and 0.7 for a metal's p."}, "notes": ["Our DFT code projects the states on free atoms' orbitals, made orthogonal by Löwdin's method, and our own script averages over energy, so counts and shares are approximate.", "A shell's centre is the mean energy of the middle 80% of its filled states, over all its element's atoms, and its marks are the means around their 10% and 90% points. Its count includes its share of the bonds, so a formally empty shell has one too.", "Energies are from the valence-band top, and states are counted down to −12 eV. A shell may have gaps between its marks, so its centre is a mean and needn't be a level. Weight in a distant band can pull a mark far out, and the centre too.", "The shares of the highest filled and the lowest empty state are means over any states that are degenerate with them. Those within 0.3 eV can differ, since a flatter band nearby can outweigh that state.", "The rest of the states lies in shells that aren't named, such as most elements' outer s, or in no orbital, as between the atoms.", "The remaining notes are on the crystal's structure and ground state.", "In a crystal of molecules, the gap in r²SCAN+rVV10 was typically 35 to 45% narrower than by G₀W₀ in our tests."], "caution": "Some of these results are doubtful; see the notes after them.", "structure": {"cell": {"a": 5.722, "b": 9.587, "c": 9.875, "alpha": 109.5, "beta": 93.95, "gamma": 97.87}, "sites": [["C", "1a", 0, 0, 0], ["C", "1a", 0.003, 0.9202, 0.1078], ["C", "1a", 0.1365, 0.0707, 0.6631], ["C", "1a", 0.1702, 0.7555, 0.2118], ["C", "1a", 0.1764, 0.833, 0.1154], ["C", "1a", 0.2465, 0.3054, 0.6183], ["C", "1a", 0.3497, 0.186, 0.6622], ["C", "1a", 0.3542, 0.1821, 0.1035], ["C", "1a", 0.4165, 0.5231, 0.392], ["C", "1a", 0.4505, 0.2835, 0.2114], ["C", "1a", 0.4847, 0.2536, 0.8166], ["C", "1a", 0.5072, 0.1102, 0.5503], ["C", "1a", 0.5027, 0.6423, 0.5188], ["C", "1a", 0.5485, 0.4078, 0.337], ["C", "1a", 0.5994, 0.5351, 0.9035], ["C", "1a", 0.6903, 0.3854, 0.8485], ["C", "1a", 0.7236, 0.6497, 0.5918], ["C", "1a", 0.772, 0.4171, 0.4107], ["C", "1a", 0.8166, 0.8491, 0.2926], ["C", "1a", 0.8245, 0.929, 0.1981], ["C", "1a", 0.8583, 0.5376, 0.5369], ["C", "1a", 0.8859, 0.3858, 0.9624], ["C", "1a", 0.9896, 0.7622, 0.3], ["H", "1a", 0.0127, 0.1239, 0.7353], ["H", "1a", 0.0431, 0.0147, 0.5541], ["H", "1a", 0.1346, 0.2519, 0.5143], ["H", "1a", 0.1385, 0.3648, 0.6982], ["H", "1a", 0.2436, 0.5152, 0.3351], ["H", "1a", 0.3065, 0.6886, 0.217], ["H", "1a", 0.3157, 0.8251, 0.0453], ["H", "1a", 0.387, 0.3871, 0.6051], ["H", "1a", 0.3575, 0.29, 0.8939], ["H", "1a", 0.405, 0.065, 0.4426], ["H", "1a", 0.3971, 0.729, 0.5622], ["H", "1a", 0.4633, 0.5483, 0.8282], ["H", "1a", 0.5271, 0.547, 1.0059], ["H", "1a", 0.5728, 0.0179, 0.5734], ["H", "1a", 0.6599, 0.1902, 0.5466], ["H", "1a", 0.7458, 0.6284, 0.925], ["H", "1a", 0.6753, 0.8546, 0.361], ["H", "1a", 0.6899, 0.9974, 0.1931], ["H", "1a", 0.7671, 0.3769, 0.7479], ["H", "1a", 0.7879, 0.7421, 0.6916], ["H", "1a", 0.8157, 0.3969, 0.0652], ["H", "1a", 0.8752, 0.3287, 0.3678], ["H", "1a", 0.8893, 0.0871, 0.0305], ["H", "1a", 0.9641, 0.2841, 0.9306], ["H", "1a", 0.9228, 0.9224, 0.8928], ["H", "1a", 1.0262, 0.4821, 0.9817], ["H", "1a", 0.9827, 0.701, 0.3746], ["H", "1a", 1.0317, 0.5447, 0.5928], ["P", "1a", 0.3894, 0.9926, 0.8469], ["O", "1a", 0.2052, 0.95, 0.7072], ["O", "1a", 0.4937, 0.8634, 0.8527], ["O", "1a", 0.5766, 0.1291, 0.8475], ["N", "1a", 0.2384, 0.0719, 0.9856]], "relaxed_in": "r²SCAN+rVV10", "starting_structure": "a measured one from the Crystallography Open Database"}, "values": {"filled_shells": {"C 2p": {"electrons_per_atom": 2.9, "centre_eV": -4.68, "lower_mark_eV": -8.9, "upper_mark_eV": -1.4}, "H 1s": {"electrons_per_atom": 0.7, "centre_eV": -5.13, "lower_mark_eV": -9.0, "upper_mark_eV": -2.8}, "P 3p": {"electrons_per_atom": 1.2, "centre_eV": -6.65, "lower_mark_eV": -10.1, "upper_mark_eV": -2.6}, "O 2p": {"electrons_per_atom": 4.6, "centre_eV": -4.22, "lower_mark_eV": -8.1, "upper_mark_eV": -2.2}, "N 2p": {"electrons_per_atom": 3.6, "centre_eV": -5.83, "lower_mark_eV": -10.5, "upper_mark_eV": -0.3}}, "shares_within_0.3_eV_of_the_valence_band_top_percent": {"C 2p": 69, "N 2p": 23, "O 2p": 4, "H 1s": 1, "P 3p": 1, "the rest": 2}, "shares_within_0.3_eV_of_the_conduction_band_bottom_percent": {"C 2p": 91, "H 1s": 1, "N 2p": 1, "P 3p": 1, "O 2p": 1, "the rest": 6}, "shares_of_the_highest_filled_state_percent": {"C 2p": 68, "N 2p": 23, "O 2p": 5, "H 1s": 1, "P 3p": 1, "the rest": 2}, "shares_of_the_lowest_empty_state_percent": {"C 2p": 91, "H 1s": 1, "N 2p": 1, "P 3p": 1, "O 2p": 1, "the rest": 6}}, "ground_state": {"method": "r²SCAN+rVV10", "program": "our DFT code", "energy_above_hull_meV_per_atom": 180, "magnetic_order": "none"}, "notes_on_the_results": {"notes": ["What a shell has below the lowest energy that is counted, as in the 2s bands of N, O and F, is left out, so its count can be short. That limit may run through a band here, so the marks and centres of P 3p and N 2p may depend on it."]}, "run_times": {"this_property": ["Our DFT code, r²SCAN+rVV10 single point with density of states (56 atoms, 45 k-points, 420-point k-mesh for the density of states): 4.0 min on 16 vCPUs (AMD EPYC)."]}}